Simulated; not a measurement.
{"film": "MoSi2", "face": "tetragonal MoSi₂(112)", "precursor": "MoH2Cp2", "co_reactants": ["Si2Cl6", "H2"], "abbreviations": {"CpH": "cyclopentadiene, C5H6", "Cp": "cyclopentadienyl, C5H5"}, "about": "A calculated cycle of thermal atomic layer deposition (ALD), in growth on one face of the film itself, so it says nothing of nucleation on another material. Its values are calculated, and use a measurement only where they say so. The precursor and the process may never have been tried, and volatility wasn't calculated. * marks an adsorbed species, (g) a gas and (s) a solid. Formulas show which atoms are joined, and no multiple bonds.", "caveat": "In rev-vdW-DF2's tests of this slab with Cl, CO and an adatom, a finer k-mesh than the energies' moved an energy of adsorption by up to 0.02 eV (1.8%), a wider cell (where the site was the same) by 0.03 eV (2.3%), and more held layers by 0.09 eV (7.4%), where the percentages are of those energies' mean size. Its outer atoms shift off their symmetric places, in patterns that lie within 0.02 eV a cell of one another. The film is taken to be this form of the crystal, though it may grow in another, or be amorphous.", "series": ["Thermal ALD on tetragonal MoSi₂(112) with Si2Cl6 and then H2, in which the metal's precursor changes", "Thermal ALD on tetragonal MoSi₂(112) from MoH2Cp2, in which the co-reactant changes", "Thermal ALD from MoH2Cp2 and Si2Cl6 and then H2, in which the film or its face changes"], "conditions": "MoH2Cp2 at 10 Pa for 2 s, then Si2Cl6 at 100 Pa for 10 s, then H2 at 100 Pa for 10 s, each followed by 5 s in vacuum.", "method": {"slab": "The slab was cut from the crystal at rev-vdW-DF2's lattice (a = 3.215, c = 7.867 Å), and is 8.3 Å thick, with its lowest 57% of atoms held and Si outermost. In rev-vdW-DF2 it had the lowest surface energy of 19 endings of 9 low-index faces that aren't polar, each in its smallest cell, at chemical potentials midway between those of the film's equilibria with its two neighbouring solids.", "dft": "Plane-wave PAW DFT in our DFT code. Each adsorbed fragment and each step was calculated alone on a slab about 11 to 14 Å wide. Learned potentials proposed poses and paths, and rev-vdW-DF2 gave the structures and the adsorbates' harmonic vibrations. r²SCAN+rVV10, optB88-vdW and RPBE are single points on those. optB88-vdW is close kin to rev-vdW-DF2, so their agreement shows little. RPBE has no dispersion, and can leave a molecule unbound on those structures, which acts as a false barrier to its landing, so its kinetics means little for bulky precursors.", "network": "The steps were listed by rule: the loss of each ligand, the scissions of small fragments, chosen transfers of H and of ligands, and the ways to volatile products. A step outside that list may be faster. A metal complex or silane that any of our cycles doses is taken only in the pose in which it lands, even where a step makes it on the face. Some have a form that is lower by 0.2 to about 2 eV, so such a step can be far too slow. A larger ligand breaks down only by the one or two routes that a rough search with the learned potential PET-MAD found easiest, and takes H in one order. That choice matters: for one Ru precursor, adding other cycles' carbon fragments cut the growth 7 to 600 times, and the precursor's own deposition thousands of times.", "rates": "Harmonic transition-state theory, on the adsorbates' own modes less a saddle's lowest, with those under 50 cm⁻¹ raised to that, and ideal gases with their full entropy. There's no tunnelling, and equivalent paths count once. Diffusion and a molecule's landing in its adsorbed state are assumed to have no barrier. An atom joins or leaves a solid, with no barrier, as a bare adatom. On a flat face a lone one usually lies well above the solid, so the last ligand may leave more easily at a real step or island. A metal atom can also do so with one of the face's O, as at a kink, and in a further run with one halogen. Either can give etching, which may or may not be real. Where DFT's layers of a compound film's own elements, or of Al or Zn, gather into islands, atoms also pass straight between those and the solids, which can speed etching as well as growth, though a step's values are a lone adatom's. Other atoms first have to leave theirs.", "simulation": "Our own mean-field rate equations, with 15 sites a nm² and nothing fitted to measurements, ran from the clean face for up to 100 cycles. Residues can go on building up for thousands, so even a growth that isn't marked as still changing may later fall, or stop. By-products never return, one with a metal, Si or B but no C or H leaves no faster than its vapour pressure in that functional allows (where it isn't also a reactant, and the calculated solids and 100 Pa of O2 can make it up; RPBE's is often many powers of ten above the others', and can give false etching), and the face keeps its structure. In a cycle, residues stay on top and block the face, and a solid that their chemical potentials favour is only noted. The precursor was also run by itself, on the steps that all its cycles on this face share, and once more with its metal's carbides, nitrides, oxides and phosphides free to grow and one atomic layer of the film within reach. Any carbon of its own can also become graphite, with no barrier, in a third such run, and in no other. In those three its own O, and its N except on a nitride, are crowded as its other fragments are. No other solid has a surface of its own, so the model can miss the growth of an oxide that ends a real window. The cycles ended sooner only where they repeated exactly, or were very slow to integrate. Any others are marked as still changing if their deposit varied by over 5% plus 0.005 atoms a nm² in the last 30, unless they swing. A swing's mean can depend on the time steps. The metal and each calculated compound of the film's two elements can grow, with no barrier to nucleation or to mixing, though a bare metal atom reaches a compound only through its pure solid, and one atomic layer of the earlier film can react in each cycle, or in the whole of a reactant's run by itself. Many windows rest on that depth. Si or B that nothing takes up stays adsorbed, so its dose limits itself by assumption. Bare foreign adatoms that are under 1e-20 a site name no solid, unless the face also holds islands of them, or bare carbon chains.", "crowding": "A fragment's binding weakens as in DFT's layers of it, or of one with the same two or more atoms other than H, and steeply beyond the densest, which a small cell can make too sharp for a large ligand. Any other, and NH3, is raised by the layer's spreading pressure times its van der Waals footprint, and if it's volatile by at most its binding. Any attraction in DFT's layers is left out, unless single atoms gather into islands. A gas with a calculated vapour pressure counts as volatile above 1e-4 Pa, a sharp switch that can itself start or stop the growth. Only this cycle's own layers lend their curves, so another cycle on this face may crowd the same fragment differently. A molecule that may lie on top of the layer takes almost no room, so one that evaporates slowly can pile up past a layer. A metal complex's saddle is raised as its reactants are, and any other by the mean of its two sides. There are no hydrogen bonds between unlike species, so NH3 and H2O are hindered too much. In 5678 of our rev-vdW-DF2 calculations of a fragment or a saddle in a layer of another, made after this rule was chosen, the mean rise was 0.52 eV, and 0.80 eV by this rule, whose mean error was 0.50 eV (77% of the rises' mean size). 40% of those layers were of O, CO, Cl or F, and 75% on pure metals. A full layer can jam, since a step's products need their whole size in it, which can give a false lack of growth. Growth can be very sensitive to those sizes: making one residue 7% smaller cut one cycle's a hundredfold, and giving fragments that differ only in H their own sizes, in place of one, moved some onsets by over 200 K, in several functionals alike. The model also assumes that H crowds only H, that bare metal atoms crowd only each other, that a co-reactant's own O, N, halogen, Si, B, Al or Zn species crowd only each other (but for O beside a halide or oxide precursor), and that all the rest crowd each other. In DFT's layers those groups do crowd each other. The assumption stands in for a real layer's defects and for reactions on top of it, so the groups' amounts can add up to more than a real face holds. One further run has a single group. Where a layer was calculated in two cells, and its lone fragment binds more strongly in the wider one than in the narrower, that gain is left out, as is any smaller repulsion."}, "checks_against_measurements": ["This model missed our pass mark against published processes (70% of each outcome right, and temperatures within 50 K, better than guessing their median and 75% in order). So did an earlier version, whose cases guided its changes. It ran at its own doses, on flat faces, and is fitted to no case, but wasn't built blind to any. Growth counted, self-limited or not, at any temperature that the paper tried, unless one foreign solid stayed favoured. The figures are rev-vdW-DF2's. Its new cases are too few for a pass. Of 6 processes that grew the metal, it grew it in 3, but all of those are just old cases with one more dose. In 6 that grew an oxide or a nitride, it grew no metal, but nothing else either. For 7 precursors, its temperatures of decomposition were a mean 219 K from the published ones (42% of the absolute temperature; +162 K with its sign), or 120 K (23%; +40 K) if their carbon can become graphite, against 85 K for guessing their median. Many of the published ones are only upper bounds, and one is disputed. On the old cases, which are no test of the changes, it grew the metal in 19 of the 24 that did (RPBE in 4, and rev-vdW-DF2 in 2 if every adsorbate crowds every other), and wrongly in 3 of the 11 that didn't. It was off by 78 K (16%; +58 K) in 18 lowest reported temperatures of growth, against 47 K for guessing, and by 267 K (50%; +255 K) in 8 of decomposition, or 126 K (24%; +37 K) with graphite, against 86 K. Temperatures outside 50 to 650 °C count as those ends, and without graphite 9 of the 15 precursors didn't decompose below 650 °C. Most of the processes that grew the metal burn the ligands of Ru, Rh or Ir, and none confirms the model's growth from a chloride, or of a silicide or an aluminide.", "Against the tabulated enthalpies of 26 whole reactions of 12 precursors (halides, carbonyls and RuO₄), for each molecule of precursor, the mean absolute error was 1.57 eV (47% of the mean size) in rev-vdW-DF2, 1.59 (47%) in r²SCAN+rVV10, 1.94 (57%) in optB88-vdW and 1.76 (52%) in RPBE. Every one was too far uphill in every method, so the methods' spread doesn't show this error. VASP repeated three of them in all but RPBE, and was a further 0.05 to 0.36 eV uphill (2% to 13% of the error). In rev-vdW-DF2, 93 differences between them of over 0.3 eV (5.1 on average) were 15% off, and 95% had the right sign. So rev-vdW-DF2 missed our pass mark (0.5 eV and 15%). For 3 that burn two precursors' ligands, the mean absolute error was 5.53 eV (8.9% of the mean size) in rev-vdW-DF2, 4.46 (7.1%) in r²SCAN+rVV10, 5.67 (9.1%) in optB88-vdW and 4.88 (7.8%) in RPBE. So rev-vdW-DF2 missed our pass mark (the same).", "Against 15 barriers of small molecules on Ru, Rh, Ir and NiAl, derived from measurements (three are those of functionals that match molecular beams, one of them RPBE), the mean absolute error was 0.41 eV (46% of the mean size) in rev-vdW-DF2, 0.50 (55%) in r²SCAN+rVV10, 0.35 (39%) in optB88-vdW and 0.16 (18%) in RPBE. On average rev-vdW-DF2 put the 7 from the gas 0.56 eV (77%) too low, the 5 splittings on the surface 0.29 eV (31%) too low and the 3 recombinations 0.28 eV (22%) too high. In rev-vdW-DF2, 29 differences between them of over 0.2 eV (0.87 on average) were 58% off, and 86% had the right sign. So rev-vdW-DF2 missed our pass mark (0.2 eV and 25%, with differences under 50% off and 85% right in sign). RPBE met it. Trends between faces are barely tested. No measured case had a halogen, a precursor or a large ligand, or was on Mo or a silicide.", "Against 9 binding energies of H, O and small molecules on Ru, Rh and Ir, derived from measurements, the mean absolute error was 0.33 eV (29% of the mean size) in rev-vdW-DF2, 0.49 (43%) in r²SCAN+rVV10, 0.33 (29%) in optB88-vdW and 0.29 (25%) in RPBE. In rev-vdW-DF2, all of them were too strong. RPBE's error is mostly that of NH₃ and two alkanes, which it binds too weakly or not at all. In rev-vdW-DF2, 7 differences between them of over 0.2 eV (0.61 on average) were 25% off, and 100% had the right sign. So rev-vdW-DF2 missed our pass mark (0.2 eV and 25%, with differences under 50% off and 85% right in sign). Trends between faces are barely tested. No measured case had a halogen, a precursor or a large ligand, or was on Mo or a compound."], "this_network": {"fragments": 79, "steps": {"with a saddle": 102, "with no saddle on their lowest proposed path": 5, "with an estimated top": 5, "dropped, since a fragment of theirs falls apart by itself": 1}, "layers": 14}, "how_steps_are_given": "Each functional's list is the reaction energy and the barrier (electronic, in eV), and log10 of the rate constant per second at 200, 300 and 400 °C. All are for the bare face, and count from reactants that lie apart, so crowding changes them. A rate is the constant times each reactant's coverage, and a landing's is for one site at its dose's pressure. The bonds and the prefactor are rev-vdW-DF2's, and the prefactor goes with the electronic barrier at 300 °C. The lists of fastest steps rank only scissions, chosen transfers and desorption, and not additions or most other reverse steps, which may be faster.", "cycle": {"simulation": "rev-vdW-DF2's at 400 °C", "outcome": "no growth of MoSi2", "route": "A closed route for one unit of film, which doesn't run at any useful rate. It's pieced together from the commonest steps in any of that simulation's cycles, with a preference for taking up a co-reactant and for ordinary by-products.", "net": {"reaction": "MoH2Cp2(g) + Si2Cl6(g) + 3 H2(g) → MoSi2(s) + 2 CpH(g) + 6 HCl(g)", "electronic energy, and free energy at 200, 300 and 400 °C with each gas at 1 bar, in eV": {"rev-vdW-DF2": [3.14, 0.94, 0.47, 0.01], "r²SCAN+rVV10": [3.43, 1.22, 0.75, 0.3], "optB88-vdW": [3.7, 1.5, 1.03, 0.57], "RPBE": [2.5, 0.29, -0.18, -0.64]}, "agreement": "The functionals disagree on the sign at 300 °C, where they differ by up to 1.21 eV, or 199% of its mean size.", "by_other_methods": {"about": "Enthalpy at 298 K, partly from measurement. The gases and the solid's free atoms are in each method, in Gaussians, with rev-vdW-DF2's vibrations. The atoms condense by their elements' measured enthalpies of sublimation (CRC Handbook, 2000), and a compound forms from its elements in rev-vdW-DF2. It has no spin–orbit coupling, whose lowering of a heavy atom would put deposition further downhill. No rate or simulation uses it. Against the tabulated enthalpies of 12 reductions of gaseous halides and oxides by H₂, the mean absolute error was 0.46 eV (20% of the mean size) in ωB97M-V, 0.55 (23%) in ωB97M(2) and 0.35 (15%) in CCSD(T). So ωB97M-V missed our pass mark (0.5 eV and 15%). On the 26 reactions by which the slabs' methods were checked, the mean absolute error was 0.72 eV (21% of the mean size) in ωB97M-V, 0.85 (25%) in ωB97M(2) and 0.32 (9.4%) in CCSD(T). On the 3 that burn ligands, the mean absolute error was 1.68 eV (2.7% of the mean size) in ωB97M-V, 1.68 (2.7%) in ωB97M(2) and 0.32 (2.1%) in CCSD(T) (on the 1 that gave a value). No scored case had Rh or Ir.", "enthalpy_at_25_°C_eV": {"CCSD(T)": 2.56, "ωB97M-V": 2.58, "ωB97M(2)": 3.05}}}, "doses": [{"dose": "MoH2Cp2", "sum": "MoH2Cp2(g) + 2 Si* → MoSi2(s) + 2 CpH(g)", "steps": [{"step": "MoH2Cp2(g) → MoH2Cp2*", "rev-vdW-DF2": [-1.34, 0.0, 3.7, 3.7, 3.7], "r²SCAN+rVV10": [-1.46, 0.0, 3.7, 3.7, 3.7], "optB88-vdW": [-1.41, 0.0, 3.7, 3.7, 3.7], "RPBE": [-0.1, 0.0, -0.4, -0.4, -0.3]}, {"step": "MoH2Cp2* → MoHCp2* + H*", "rev-vdW-DF2": [-0.91, 0.37, 9.5, 10.1, 10.6], "r²SCAN+rVV10": [-1.05, 0.4, 9.2, 9.9, 10.3], "optB88-vdW": [-0.89, 0.42, 9.0, 9.7, 10.2], "RPBE": [-0.46, 0.55, 7.6, 8.5, 9.2], "bonds_at_the_saddle": "Mo–H 2.12 Å", "log10_prefactor": 13.4}, {"step": "MoHCp2* → MoCp2* + H*", "rev-vdW-DF2": [-0.37, 0.35, 10.4, 11.0, 11.5], "r²SCAN+rVV10": [-0.46, 0.35, 10.4, 11.0, 11.4], "optB88-vdW": [-0.42, 0.36, 10.3, 11.0, 11.4], "RPBE": [-0.48, 0.31, 10.8, 11.4, 11.8], "bonds_at_the_saddle": "Mo–H 2.54 Å", "log10_prefactor": 14.1}, {"step": "MoCp2* → Mo(Cp)* + (Cp)*", "rev-vdW-DF2": [-1.89, 0.35, 9.7, 10.3, 10.8], "r²SCAN+rVV10": [-1.99, 0.41, 9.1, 9.8, 10.3], "optB88-vdW": [-1.82, 0.35, 9.7, 10.4, 10.8], "RPBE": [-2.09, 0.25, 10.8, 11.2, 11.5], "bonds_at_the_saddle": "Mo–C 2.69 Å", "log10_prefactor": 13.4}, {"step": "Mo(Cp)* → Mo(cyclo[CCHCHCHCH])* + H*", "rev-vdW-DF2": [0.13, 2.1, -8.1, -4.4, -1.9], "r²SCAN+rVV10": [0.09, 2.23, -9.4, -5.6, -2.8], "optB88-vdW": [0.12, 2.16, -8.7, -5.0, -2.3], "RPBE": [0.18, 2.22, -9.4, -5.5, -2.8], "bonds_at_the_saddle": "C–H 1.75 Å", "log10_prefactor": 14.0}, {"step": "Mo(cyclo[CCHCHCHCH])* → Mo* + cyclo[CCHCHCHCH]*", "rev-vdW-DF2": [2.08, 3.1, -18.3, -12.6, -8.6], "r²SCAN+rVV10": [2.21, 3.34, -20.9, -14.7, -10.4], "optB88-vdW": [2.04, 2.93, -16.5, -11.1, -7.3], "RPBE": [2.17, 2.85, -15.6, -10.4, -6.7], "bonds_at_the_saddle": "Mo–C 3.40 Å", "log10_prefactor": 14.7}, {"step": "cyclo[CCHCHCHCH]* + H* → (Cp)*", "rev-vdW-DF2": [0.09, 1.58, -2.7, 0.1, 2.1], "r²SCAN+rVV10": [0.15, 1.73, -4.3, -1.2, 1.0], "optB88-vdW": [0.03, 1.55, -2.4, 0.4, 2.3], "RPBE": [-0.04, 1.39, -0.7, 1.8, 3.6], "bonds_at_the_saddle": "C–H 1.54 Å", "log10_prefactor": 14.0}, {"step": "(Cp)* + H* → CpH*", "times": "2", "rev-vdW-DF2": [-0.27, 0.92, 4.2, 5.9, 7.1], "r²SCAN+rVV10": [-0.23, 1.03, 3.1, 5.0, 6.3], "optB88-vdW": [-0.24, 0.97, 3.8, 5.5, 6.7], "RPBE": [-0.26, 0.83, 5.2, 6.7, 7.8], "bonds_at_the_saddle": "C–H 1.63 Å", "log10_prefactor": 14.0}, {"step": "CpH* → CpH(g)", "times": "2", "rev-vdW-DF2": [1.83, 1.83, -0.4, 2.9, 5.1], "r²SCAN+rVV10": [1.97, 1.97, -1.8, 1.7, 4.1], "optB88-vdW": [1.85, 1.85, -0.6, 2.7, 5.0], "RPBE": [0.84, 0.84, 10.2, 11.6, 12.5], "log10_prefactor": 19.0}, {"step": "Mo* → Mo(s)", "reaction_energy_eV": {"rev-vdW-DF2": -0.7, "r²SCAN+rVV10": -0.64, "optB88-vdW": -0.71, "RPBE": -0.48}}, {"step": "5/3 Mo(s) + Si* → 1/3 Mo5Si3(s)", "times": "3/5", "reaction_energy_eV": {"rev-vdW-DF2": -1.03, "r²SCAN+rVV10": -1.2, "optB88-vdW": -0.97, "RPBE": -1.04}}, {"step": "1/7 Mo5Si3(s) + Si* → 5/7 MoSi2(s)", "times": "7/5", "reaction_energy_eV": {"rev-vdW-DF2": -0.59, "r²SCAN+rVV10": -0.69, "optB88-vdW": -0.53, "RPBE": -0.58}}]}, {"dose": "Si2Cl6", "sum": "Si2Cl6(g) → 6 Cl* + 2 Si*", "steps": [{"step": "Si2Cl6(g) → Si2Cl6*", "rev-vdW-DF2": [-0.58, 0.0, 4.7, 4.7, 4.6], "r²SCAN+rVV10": [-0.6, 0.0, 4.7, 4.7, 4.6], "optB88-vdW": [-0.73, 0.0, 4.7, 4.7, 4.6], "RPBE": [0.38, 0.38, -3.9, -3.0, -2.3]}, {"step": "Si2Cl6* → SiCl2SiCl3* + Cl*", "rev-vdW-DF2": [-1.52, 0.31, 8.9, 9.5, 9.9], "r²SCAN+rVV10": [-1.62, 0.45, 7.4, 8.2, 8.8], "optB88-vdW": [-1.53, 0.3, 8.9, 9.5, 9.9], "RPBE": [-1.38, 0.79, 3.8, 5.2, 6.3], "bonds_at_the_saddle": "Cl–Si 2.18 Å", "log10_prefactor": 12.2}, {"step": "SiCl2SiCl3* → SiCl3* + SiCl2*", "note": "Its top isn't a converged saddle, but is held where a learned potential's was.", "rev-vdW-DF2": [-0.51, 0.56, 6.4, 7.4, 8.1], "r²SCAN+rVV10": [-0.58, 0.67, 5.2, 6.4, 7.3], "optB88-vdW": [-0.43, 0.7, 4.9, 6.2, 7.1], "RPBE": [-0.37, 1.0, 1.7, 3.5, 4.8], "log10_prefactor": 12.3}, {"step": "SiCl3* → SiCl2* + Cl*", "rev-vdW-DF2": [-0.32, 0.23, 10.1, 10.5, 10.8], "r²SCAN+rVV10": [-0.35, 0.3, 9.3, 9.8, 10.2], "optB88-vdW": [-0.26, 0.34, 8.8, 9.5, 9.9], "RPBE": [-0.12, 0.61, 6.0, 7.1, 7.9], "bonds_at_the_saddle": "Cl–Si 2.62 Å", "log10_prefactor": 12.5}, {"step": "SiCl2* → SiCl* + Cl*", "times": "2", "rev-vdW-DF2": [-0.26, 0.29, 9.4, 10.0, 10.4], "r²SCAN+rVV10": [-0.31, 0.37, 8.6, 9.3, 9.8], "optB88-vdW": [-0.18, 0.32, 9.1, 9.7, 10.1], "RPBE": [-0.37, 0.32, 9.2, 9.8, 10.2], "bonds_at_the_saddle": "Cl–Si 2.32 Å", "log10_prefactor": 12.6}, {"step": "SiCl* → Cl* + Si*", "times": "2", "rev-vdW-DF2": [-0.59, 0.3, 9.5, 10.1, 10.4], "r²SCAN+rVV10": [-0.56, 0.52, 7.2, 8.1, 8.8], "optB88-vdW": [-0.61, 0.23, 10.3, 10.7, 11.0], "RPBE": [-0.62, 0.35, 9.0, 9.6, 10.1], "bonds_at_the_saddle": "Si–Cl 2.22 Å", "log10_prefactor": 12.7}]}, {"dose": "H2", "sum": "3 H2(g) + 6 Cl* → 6 HCl(g)", "steps": [{"step": "H2(g) → H2*", "times": "3", "rev-vdW-DF2": [-0.06, 0.0, 5.8, 5.7, 5.7], "r²SCAN+rVV10": [-0.06, 0.0, 5.8, 5.7, 5.7], "optB88-vdW": [-0.08, 0.0, 5.8, 5.7, 5.7], "RPBE": [0.02, 0.02, 5.8, 5.7, 5.7]}, {"step": "H2* → 2 H*", "times": "3", "rev-vdW-DF2": [-0.98, 0.7, 3.0, 4.2, 4.9], "r²SCAN+rVV10": [-1.19, 0.66, 3.4, 4.5, 5.2], "optB88-vdW": [-1.0, 0.76, 2.4, 3.6, 4.5], "RPBE": [-0.97, 0.78, 2.2, 3.4, 4.3], "bonds_at_the_saddle": "H–H 0.95 Å", "log10_prefactor": 10.3}, {"step": "Cl* + H* → HCl*", "times": "6", "rev-vdW-DF2": [1.75, 1.96, -7.1, -3.6, -1.1], "r²SCAN+rVV10": [1.94, 2.19, -9.5, -5.5, -2.7], "optB88-vdW": [1.8, 2.05, -8.0, -4.3, -1.7], "RPBE": [1.74, 2.02, -7.7, -4.0, -1.5], "bonds_at_the_saddle": "Cl–H 1.47 Å", "log10_prefactor": 13.7}, {"step": "HCl* → HCl(g)", "times": "6", "rev-vdW-DF2": [0.27, 0.27, 11.5, 11.9, 12.1], "r²SCAN+rVV10": [0.29, 0.29, 11.3, 11.7, 12.0], "optB88-vdW": [0.3, 0.3, 11.2, 11.6, 11.9], "RPBE": [-0.01, 0.0, 13.0, 13.1, 13.1], "log10_prefactor": 14.2}]}]}, "competing_reactions": {"fastest_steps_of_each_reactant_and_ligand": {"MoH2Cp2*": [{"step": "MoH2Cp2* → MoHCp2* + H*", "values": "as above"}, {"step": "MoH2Cp2* → MoH2Cp2(g)", "rev-vdW-DF2": [1.34, 1.34, 3.9, 6.2, 7.8], "r²SCAN+rVV10": [1.46, 1.46, 2.6, 5.2, 6.9], "optB88-vdW": [1.41, 1.41, 3.2, 5.6, 7.3], "RPBE": [0.1, 0.1, 13.0, 13.1, 13.1], "log10_prefactor": 18.0}, {"step": "MoH2Cp2* + H* → MoHCp2* + H2*", "rev-vdW-DF2": [0.07, 0.94, 3.1, 4.8, 5.9], "r²SCAN+rVV10": [0.14, 1.11, 1.4, 3.3, 4.7], "optB88-vdW": [0.11, 0.96, 2.9, 4.6, 5.8], "RPBE": [0.51, 1.01, 2.4, 4.2, 5.4], "bonds_at_the_saddle": "Mo–H 2.13 Å, H–H 0.92 Å", "log10_prefactor": 13.1}], "Si2Cl6*": [{"step": "Si2Cl6* → Si2Cl6(g)", "rev-vdW-DF2": [0.58, 0.58, 11.4, 12.3, 12.9], "r²SCAN+rVV10": [0.6, 0.6, 11.3, 12.2, 12.8], "optB88-vdW": [0.73, 0.73, 9.8, 11.0, 11.8], "RPBE": [-0.38, 0.0, 13.0, 13.1, 13.1], "log10_prefactor": 17.4}, {"step": "Si2Cl6* → SiCl2SiCl3* + Cl*", "values": "as above"}, {"step": "Si2Cl6* → 2 SiCl3*", "note": "Its top isn't a converged saddle, but is held where a learned potential's was.", "rev-vdW-DF2": [-1.7, 0.51, 6.9, 7.8, 8.5], "r²SCAN+rVV10": [-1.85, 0.69, 5.0, 6.3, 7.2], "optB88-vdW": [-1.69, 0.52, 6.9, 7.8, 8.5], "RPBE": [-1.63, 0.99, 1.8, 3.6, 4.9], "log10_prefactor": 12.3}], "H2*": [{"step": "H2* → H2(g)", "rev-vdW-DF2": [0.06, 0.06, 11.5, 11.4, 11.4], "r²SCAN+rVV10": [0.06, 0.06, 11.5, 11.5, 11.4], "optB88-vdW": [0.08, 0.08, 11.3, 11.3, 11.2], "RPBE": [-0.02, 0.0, 12.3, 12.1, 12.0], "log10_prefactor": 12.0}, {"step": "H2* → 2 H*", "values": "as above"}], "(Cp)*": [{"step": "(Cp)* → cyclo[CCHCHCHCH]* + H*", "rev-vdW-DF2": [-0.09, 1.48, -0.1, 2.4, 4.2], "r²SCAN+rVV10": [-0.15, 1.57, -1.1, 1.6, 3.5], "optB88-vdW": [-0.03, 1.52, -0.5, 2.1, 3.9], "RPBE": [0.04, 1.42, 0.5, 2.9, 4.6], "bonds_at_the_saddle": "C–H 1.54 Å", "log10_prefactor": 15.5}]}, "the_precursor_alone": {"about": "One dose and purge of the precursor on the clean face at 400 °C, in rev-vdW-DF2's simulation.", "gases_given_off_less_taken_up_per_nm2": {"MoH2Cp2(g)": -3.2, "CpH(g)": 3.2, "H2(g)": 1.7}, "left_on_each_nm2": {"Mo(Cp)*": 2.9, "Mo(cyclo[CCHCHCHCH])*": 0.28, "H*": 0.14}, "one_of_its_routes": "MoH2Cp2(g) → Mo(Cp)* + CpH(g) + 1/2 H2(g)", "steps": [{"step": "MoH2Cp2(g) → MoH2Cp2*", "values": "as above"}, {"step": "MoH2Cp2* → MoHCp2* + H*", "values": "as above"}, {"step": "MoHCp2* → MoCp2* + H*", "values": "as above"}, {"step": "MoCp2* → Mo(Cp)* + (Cp)*", "values": "as above"}, {"step": "(Cp)* + H* → CpH*", "values": "as above"}, {"step": "CpH* → CpH(g)", "values": "as above"}, {"step": "2 H* → H2*", "times": "1/2", "rev-vdW-DF2": [0.98, 1.68, -3.9, -0.9, 1.2], "r²SCAN+rVV10": [1.19, 1.86, -5.8, -2.5, -0.1], "optB88-vdW": [1.0, 1.76, -4.7, -1.6, 0.6], "RPBE": [0.97, 1.75, -4.6, -1.5, 0.7], "bonds_at_the_saddle": "H–H 0.95 Å", "log10_prefactor": 13.8}, {"step": "H2* → H2(g)", "times": "1/2", "values": "as above"}]}, "by_thermodynamics": {"about": "Each reactant's most favourable overall reaction by itself or with the film, whatever its rate, among the calculated solids and this network's gases, by rev-vdW-DF2's free energy at 300 °C.", "MoH2Cp2": {"reaction": "2 MoSi2(s) + MoH2Cp2(g) → 3 MoC(s) + 4 SiC(s) + 3 CH4(g)", "electronic energy, and free energy at 200, 300 and 400 °C with each gas at 1 bar, in eV": {"rev-vdW-DF2": [-5.44, -6.57, -6.76, -6.95], "r²SCAN+rVV10": [-5.77, -6.89, -7.08, -7.28], "optB88-vdW": [-6.06, -7.18, -7.37, -7.57], "RPBE": [-3.39, -4.51, -4.71, -4.9]}, "agreement": "The functionals agree on the sign at 300 °C, where they differ by up to 2.66 eV, or 41% of its mean size."}, "Si2Cl6": {"reaction": "Si2Cl6(g) → 1/2 Si(s) + 3/2 SiCl4(g)", "electronic energy, and free energy at 200, 300 and 400 °C with each gas at 1 bar, in eV": {"rev-vdW-DF2": [-0.11, -0.37, -0.41, -0.46], "r²SCAN+rVV10": [-0.16, -0.42, -0.46, -0.51], "optB88-vdW": [-0.07, -0.33, -0.38, -0.42], "RPBE": [-0.11, -0.38, -0.42, -0.47]}, "agreement": "The functionals agree on the sign at 300 °C, where they differ by up to 0.08 eV, or 19% of its mean size."}, "H2": "none"}, "decomposition_in_the_gas": {"method": "Single points in Gaussian bases in our DFT code, on PBE0-D3(BJ) structures, for the single steps that a search with the learned potential OrbMol-v2 found likeliest. Saddles have transition-state theory's rates, and bonds that break without one a ceiling, from rejoining at every collision. The rates are for 10 Pa of the vapour in 100 Pa of N2, and are forward ones alone, so less is lost where the products rejoin. Surfaces, chains and routes of several steps aren't counted, and can be far faster. Against 5 measured rates of silanes' and aluminium alkyls' eliminations at high pressure, the rates were off by a mean factor of 18.1 in ωB97M-V, 19.8 in PBE0-D3(BJ) and 86.0 in r²SCAN-D4. As free-energy barriers, in ωB97M-V, 8 differences between them of over 0.2 eV (0.68 on average) were 29% off, and 100% had the right sign. So ωB97M-V missed our pass mark (tenfold, with differences under 50% off and 85% right in sign). No transition metal's rate was checked, nor the slowing at low pressure. These rates aren't in the simulation.", "MoH2Cp2": {"fastest_at_400_°C": "MoH2Cp2 → MoCp2 + H2", "doubts": ["Some of these results are doubtful; see the notes after them."], "log10 of a ceiling on the calculated channels' forward rate per second at 200, 300 and 400 °C": {"ωB97M-V": [-1.3, 1.6, 3.7], "PBE0-D3(BJ)": [-1.9, 1.2, 3.3], "r²SCAN-D4": [-2.4, 0.8, 3.0], "ωB97M(2)": [-4.0, -0.6, 1.8]}, "notes_on_the_results": {"doubts": ["The fastest channel, MoH2Cp2 → MoCp2 + H2, needs a change of spin, so its real rate may be lower by many powers of ten.", "CCSD(T)'s barrier of MoH2Cp2 → MoCp2 + H2 isn't given, as its restricted orbitals can't hold opposed spins."]}}, "Si2Cl6": {"fastest_at_400_°C": "Si2Cl6 → SiCl4 + SiCl2", "log10 of the calculated channels' forward rate per second at 200, 300 and 400 °C": {"ωB97M-V": [-7.2, -3.5, -1.0], "PBE0-D3(BJ)": [-7.7, -3.9, -1.3], "r²SCAN-D4": [-7.7, -4.0, -1.3], "ωB97M(2)": [-8.3, -4.4, -1.7], "CCSD(T)": [-8.8, -4.8, -2.1]}}, "H2": {"fastest_at_400_°C": "H2 → 2 H", "log10 of a ceiling on the calculated channels' forward rate per second at 200, 300 and 400 °C": {"ωB97M-V": [-39.8, -31.6, -25.8], "PBE0-D3(BJ)": [-38.0, -30.1, -24.5], "r²SCAN-D4": [-39.4, -31.3, -25.6], "ωB97M(2)": [-39.8, -31.6, -25.8], "CCSD(T)": [-40.2, -31.9, -26.1]}}}}, "simulated_growth": {"about": "Simulated every 25 °C. Growth is the metal's atoms a nm² in the last cycle, and counts from 0.15. It's unlimited, as in chemical vapour deposition, if it's over 30 or if a dose of the precursor by itself still deposits over a quarter as much after 200 to 1,900 s of it, on the shared steps, which lack any traps or routes that this cycle's add. That deposit may then still be changing, by tenfold or more. What one reactant deposits otherwise is named at about that share, and etching is a net loss of the metal. Such rates assume an endless supply of gas. Self-limited growth needn't be saturated, since the cycle may clear the residues that stop a reactant by itself. A window is where growth is self-limited, the metal's share of the deposit is within 9 at.% of the film's, the precursor doesn't go on depositing with its residues, and no foreign solid is named. One is named only if it's favoured at the end of every dose (in unlimited growth, of the precursor's), among the elements and the incomplete set of compounds, nearly all binary, that were calculated. The face also has to hold over one atom a nm² of each of its foreign elements, even if only in whole ligands, so a solid may be favoured within a window too. Of several, the one that gains most for each of its atoms is named, though another may be more stable. All four functionals put every checked deposition from a halide, a carbonyl or RuO4 too far uphill, by about half of its enthalpy's mean size, so a lack of growth, or etching, may be false even where they agree.", "doubt": "Any metal from the precursor by itself grows at this compound face's rates, though it would soon cover the face, so such growth may be false. The precursor's carbon has no sink in the model's main runs, so any that stays shuts the face, and limits the growth by assumption. A lack of deposition by the precursor alone, or a window's upper end, is therefore no sign that it's stable. In the other limit, if its carbon can also become graphite with no barrier, which may be too easy, the precursor alone still stops up to 650 °C in rev-vdW-DF2. Other residues, or fragments that don't reach bare C, can still shut the face, so that is no sign of stability either. ", "rev-vdW-DF2": {"outcomes": {"50 to 225 °C": "no growth of MoSi2", "250 to 350 °C": "no growth of MoSi2, with solid SiC favoured", "375 to 550 °C": "no growth of MoSi2", "575 to 650 °C": "no growth of MoSi2, with solid MoC favoured"}, "°C": [100, 150, 200, 250, 300, 350, 400], "Mo in a cycle": [0, 0, 0, 0, 0, 0, 0], "Si in a cycle": [0, 0, 0, 0, 0, 0, 0], "Mo from the precursor alone, with no sink for its carbon": [0, 0, 0, 0, 0, 0, 0], "Mo from the precursor alone, if its residues can form solids, and its carbon graphite, with no barrier": [0, 0, 0, 0, 0, 0, 0], "still_changing_in_the_last_cycle": "575 °C", "C left in broken ligands by its first dose": [8.3, 2.8, 0.47, 0.051, 0.022, 0.15, 1.5], "at_400_°C_where_the_cycles_give_no_growth": {"left_on_each_nm2": {"Mo(cyclo[CCHCHCHCH])*": 2.5, "Cl*": 1.8, "Si*": 1.7, "Mo(Cp)*": 0.73}, "most_limiting_step": "The face is still slowly filling with C, of which the doses remove less than they bring."}}, "r²SCAN+rVV10": {"outcomes": {"50 to 275 °C": "no growth of MoSi2", "300 to 600 °C": "no growth of MoSi2, with solid SiC favoured", "625 to 650 °C": "no growth of MoSi2"}, "°C": [100, 150, 200, 250, 300, 350, 400], "Mo in a cycle": [0, 0, 0, 0, 0, 0, 0], "Si in a cycle": [0.0075, 0, 0, 0, 0, 0, 0], "Mo from the precursor alone, with no sink for its carbon": [0, 0, 0, 0, 0, 0, 0], "Mo from the precursor alone, if its residues can form solids, and its carbon graphite, with no barrier": [0, 0, 0, 0, 0, 0, 0], "C left in broken ligands by its first dose": [11, 4.5, 1.0, 0.14, 0.017, 0.026, 0.23], "at_400_°C_where_the_cycles_give_no_growth": {"left_on_each_nm2": {"Si*": 3.5, "Mo(cyclo[CCHCHCHCH])*": 1.8, "Mo(Cp)*": 1.4, "Cl*": 1.4}}}, "optB88-vdW": {"outcomes": {"50 to 200 °C": "no growth of MoSi2", "225 to 375 °C": "no growth of MoSi2, with solid SiC favoured", "400 °C": "no growth of MoSi2", "425 to 475 °C": "no growth of MoSi2, with solid SiC favoured", "500 to 550 °C": "no growth of MoSi2, with solid MoC favoured", "575 °C": "no growth of MoSi2, with solid C favoured", "600 °C": "no growth of MoSi2, with solid MoC favoured", "625 to 650 °C": "no growth of MoSi2, with solid MoC favoured; the precursor by itself deposits more if its residues can form MoC"}, "°C": [100, 150, 200, 250, 300, 350, 400], "Mo in a cycle": [0, 0, 0, 0, 0, 0, 0], "Si in a cycle": [0, 0, 0, 0, 0, 0, 0], "Mo from the precursor alone, with no sink for its carbon": [0, 0, 0, 0, 0, 0, 0], "Mo from the precursor alone, if its residues can form solids, and its carbon graphite, with no barrier": [0, 0, 0, 0, 0, 0, 0], "C left in broken ligands by its first dose": [8.4, 3.2, 0.57, 0.034, 0.0064, 0.059, 0.6], "at_400_°C_where_the_cycles_give_no_growth": {"left_on_each_nm2": {"Cl*": 4.0, "Mo(cyclo[CCHCHCHCH])*": 2.5, "Mo(Cp)*": 0.76, "H*": 0.26}, "most_limiting_step": "Mo(cyclo[CCHCHCHCH])* → Mo* + cyclo[CCHCHCHCH]*, in the dose and purge of Si2Cl6. Its barrier on the bare face is 2.93 eV. Made ten times faster both ways, it raises the growth a few cycles later from 5.8e-06 to 4.7e-05, the most of 14 tried that pile up no residue. Over the last 20 of 200 more cycles the mean growth is 4.7e-05 with that haste, and 5.8e-06 without. It makes a bare adatom, which real growth may not need."}}, "RPBE": {"outcomes": {"50 to 650 °C": "no growth of MoSi2"}, "°C": [100, 150, 200, 250, 300, 350, 400], "Mo in a cycle": [0, 0, 0, 0, 0, 0, 0], "Si in a cycle": [0, 0, 0, 0, 0, 0, 0], "Mo from the precursor alone, with no sink for its carbon": [0, 0, 0, 0, 0, 0, 0], "Mo from the precursor alone, if its residues can form solids, and its carbon graphite, with no barrier": [0, 0, 0, 0, 0, 0, 0], "C left in broken ligands by its first dose": [0, 0, 0, 0, 0, 0, 0.0072], "at_400_°C_where_the_cycles_give_no_growth": {"left_on_each_nm2": {"H*": 0.15, "Mo(cyclo[CCHCHCHCH])*": 0.12, "Mo(Cp)*": 0.058}}}, "rev-vdW-DF2, if every adsorbate crowds every other": {"50 to 225 °C": "no growth of MoSi2", "250 to 425 °C": "no growth of MoSi2, with solid SiC favoured", "450 to 650 °C": "no growth of MoSi2, with solid C favoured"}, "rev-vdW-DF2, if a metal atom can join or leave the film with one halogen, as at a kink": {"50 to 225 °C": "no growth of MoSi2", "250 to 350 °C": "no growth of MoSi2, with solid SiC favoured", "375 to 550 °C": "no growth of MoSi2", "575 to 650 °C": "no growth of MoSi2, with solid MoC favoured"}}, "one_simulated_cycle": {"about": "Cycle 100 of rev-vdW-DF2's simulation at 400 °C, on each nm². Only the largest amounts are given.", "doses": [{"dose": "MoH2Cp2", "gases_given_off_less_taken_up": {"H2(g)": 0.039, "HCl(g)": 0.016}, "left_after_its_purge": {"Mo(cyclo[CCHCHCHCH])*": 2.6, "Cl*": 1.8, "Si*": 1.7, "Mo(Cp)*": 0.68, "H*": 0.063}, "change_in_solids": {}}, {"dose": "Si2Cl6", "gases_given_off_less_taken_up": {"SiCl2(g)": 0.6, "Si2Cl6(g)": -0.32, "HCl(g)": 0.058, "H2(g)": 0.035}, "left_after_its_purge": {"Mo(cyclo[CCHCHCHCH])*": 2.7, "Cl*": 2.5, "Si*": 1.7, "Mo(Cp)*": 0.57}, "change_in_solids": {}}, {"dose": "H2", "gases_given_off_less_taken_up": {"HCl(g)": 0.56, "H2(g)": -0.39, "SiCl2(g)": 0.029}, "left_after_its_purge": {"Mo(cyclo[CCHCHCHCH])*": 2.5, "Cl*": 1.8, "Si*": 1.7, "Mo(Cp)*": 0.73, "H*": 0.1}, "change_in_solids": {}}]}, "simulated_window_up_to_400_°C": {"rev-vdW-DF2": "none", "r²SCAN+rVV10": "none", "optB88-vdW": "none", "RPBE": "none", "agreement": "No functional has one.", "rev-vdW-DF2, if every adsorbate crowds every other": "none", "rev-vdW-DF2, if a metal atom can join or leave the film with one halogen, as at a kink": "none"}}